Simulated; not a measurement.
{"series": "Thermal ALD on ScSi(010) with Si2H6", "what_changes": "the metal's precursor", "about": "These values are gathered from the members' own records, and the series may have further members that aren't given here. A pair of members is compared in the methods that have both. The methods disagree on it if two put it in opposite orders, each by more than any stated margin, and it's otherwise too close to tell if one is within that margin. Signs are counted likewise. A percentage is null where the mean size is within the margin. Agreement between methods doesn't show that they're right.", "quantities": [{"quantity": "the lowest temperature at which the film grows, limited or not, in K"}, {"quantity": "the lowest temperature at which the precursor by itself goes on depositing its metal, or a carbide, nitride, oxide or phosphide of it, in K", "methods_and_checks": ["Our own mean-field simulations of thermal ALD on one face of the film, every 25 °C from 50 to 650 °C, with rate constants from plane-wave DFT: rev-vdW-DF2's structures and vibrations, and each functional's single points. Doses are 10 Pa of the precursor for 2 s and 100 Pa of each co-reactant for 10 s. optB88-vdW is close kin to rev-vdW-DF2, and RPBE has no dispersion, which can give a molecule a false barrier to landing. The model has only the film's own surface and buries free carbon only where a quantity says so, so it can miss the decomposition that ends a real window. It assumes that by-products never return, so that an uphill cycle can run, that a dose of Si or B limits itself, and that just one layer of a compound film can react in a cycle, and mixes freely. It also assumes that H and a co-reactant's own species don't crowd the precursor's, though in DFT's layers they do. Many windows rest on that, so a note gives rev-vdW-DF2's value with shared crowding where it differs. Each cycle has its own list of steps, whose choice can change a carbon-bearing precursor's growth hundreds of times, and decide whether there is any. A full layer can jam, since a step's products need their whole size in it, which can give a false lack of growth. Growth can be very sensitive to those sizes: making one residue 7% smaller cut one cycle's a hundredfold, and giving fragments that differ only in H their own sizes, in place of one, moved some onsets by over 200 K, in several functionals alike. Growth counts as the film's where it's near its composition, the precursor doesn't go on depositing with its residues, and no one foreign solid stays favoured, with over one atom a nm² of its foreign elements on the face, through all the doses (in unlimited growth, the precursor's) of the last cycle, or of most of the last ones where they swing. One usually is after some dose, so a real film may be impure. Growth doesn't count as self-limited where a longer dose of the precursor, or of a co-reactant with Al or Zn, was found to raise the deposit steeply, to several layers. All four functionals put every checked deposition from a halide, a carbonyl or RuO4 too far uphill, by about half of its enthalpy's mean size, so a lack of growth, or etching, may be false even where they agree. This model missed our pass mark against published processes (70% of each outcome right, and temperatures within 50 K, better than guessing their median and 75% in order). So did an earlier version, whose cases guided its changes. It ran at its own doses, on flat faces, and is fitted to no case, but wasn't built blind to any. Growth counted, self-limited or not, at any temperature that the paper tried, unless one foreign solid stayed favoured. The figures are rev-vdW-DF2's. Its new cases are too few for a pass. Of 6 processes that grew the metal, it grew it in 3, but all of those are just old cases with one more dose. In 6 that grew an oxide or a nitride, it grew no metal, but nothing else either. For 7 precursors, its temperatures of decomposition were a mean 219 K from the published ones (42% of the absolute temperature; +162 K with its sign), or 120 K (23%; +40 K) if their carbon can become graphite, against 85 K for guessing their median. Many of the published ones are only upper bounds, and one is disputed. On the old cases, which are no test of the changes, it grew the metal in 19 of the 24 that did (RPBE in 4, and rev-vdW-DF2 in 2 if every adsorbate crowds every other), and wrongly in 3 of the 11 that didn't. It was off by 78 K (16%; +58 K) in 18 lowest reported temperatures of growth, against 47 K for guessing, and by 267 K (50%; +255 K) in 8 of decomposition, or 126 K (24%; +37 K) with graphite, against 86 K. Temperatures outside 50 to 650 °C count as those ends, and without graphite 9 of the 15 precursors didn't decompose below 650 °C. Most of the processes that grew the metal burn the ligands of Ru, Rh or Ir, and none confirms the model's growth from a chloride, or of a silicide or an aluminide. The model also missed our pass mark on published processes for Co, Cu, Ni, Pt, W and four nitrides, with no silicide or aluminide among them. They were listed beforehand, but the model was then changed after runs on closely related cycles, and a few weren't calculated. In rev-vdW-DF2 it grew the metal in 13 of 15 that did (7 if every adsorbate crowds every other, and 4 in RPBE), though two of those were only a Cu precursor's own decomposition. The count stayed at 13 until more of nitrogen's steps were added, which made it 14, but that came after these results had been seen, so the gain is no test. It grew the metal in just 2 of 12 more that had been set aside as poorer tests. It grew a conducting nitride in 2 of 10 that did, and only from 450 °C. Of 28 that gave an oxide, another nitride or nothing, it wrongly grew the conductor in 11 (4 with that crowding), and nothing in 14. With O₂ or O₃ as the only co-reactant, all 12 processes of Co, Cu, Ni and W really gave oxides, but it gave the metal in 7. It was off by a mean 122 K (23% of the absolute temperature; +89 K with its sign) in 11 lowest reported temperatures of growth, most of all on the nitrides, against 79 K for guessing their median. In 11 temperatures of decomposition, many only bounds and none on Cu or Ni, it was off by 264 K (51%; +264 K), or 135 K (26%; +84 K) with graphite, against 66 K. Those figures count as 650 °C the 2 that didn't grow below that, and the 7 that didn't decompose (1 with graphite)."], "members": [{"member": "Sc(Me-amd)3", "note": "No temperature can be given in rev-vdW-DF2, r²SCAN+rVV10, optB88-vdW and RPBE. With shared crowding, 748 K. The precursor's carbon has no sink in the model's main runs, so any that stays shuts the face, and limits the growth by assumption. A lack of deposition by the precursor alone, or a window's upper end, is therefore no sign that it's stable. In the other limit, if its carbon can also become graphite with no barrier, which may be too easy, the precursor alone first goes on depositing at 475 °C in rev-vdW-DF2. Only bare C atoms and chains become graphite, so any other fragments can jam the face, and delay that by over 100 K."}, {"member": "Sc(Me-amd)Cp2", "note": "No temperature can be given in rev-vdW-DF2, r²SCAN+rVV10, optB88-vdW and RPBE. As the precursor lands, a ligand already lets go of much of its hold on the metal, so its binding includes that, and its first barriers aren't those of the whole molecule. Whether a search finds such a form is partly chance, and can make similar precursors' binding differ by over 2 eV. The precursor's carbon has no sink in the model's main runs, so any that stays shuts the face, and limits the growth by assumption. A lack of deposition by the precursor alone, or a window's upper end, is therefore no sign that it's stable. In the other limit, if its carbon can also become graphite with no barrier, which may be too easy, the precursor alone first goes on depositing at 450 °C in rev-vdW-DF2. Only bare C atoms and chains become graphite, so any other fragments can jam the face, and delay that by over 100 K."}, {"member": "Sc(MeCp)3", "note": "No temperature can be given in r²SCAN+rVV10 and RPBE. With shared crowding, 623 K. Any metal from the precursor by itself grows at this compound face's rates, though it would soon cover the face, so such growth may be false. As the precursor lands, a ligand already lets go of much of its hold on the metal, so its binding includes that, and its first barriers aren't those of the whole molecule. Whether a search finds such a form is partly chance, and can make similar precursors' binding differ by over 2 eV. The precursor's carbon has no sink in the model's main runs, so any that stays shuts the face, and limits the growth by assumption. A lack of deposition by the precursor alone, or a window's upper end, is therefore no sign that it's stable. In the other limit, if its carbon can also become graphite with no barrier, which may be too easy, the precursor alone first goes on depositing at 325 °C in rev-vdW-DF2. Only bare C atoms and chains become graphite, so any other fragments can jam the face, and delay that by over 100 K.", "rev-vdW-DF2": 923.0, "optB88-vdW": 748.0}, {"member": "Sc(N(CH3)2)3", "note": "With shared crowding, 673 K. Any metal from the precursor by itself grows at this compound face's rates, though it would soon cover the face, so such growth may be false. The precursor's carbon has no sink in the model's main runs, so any that stays shuts the face, and limits the growth by assumption. A lack of deposition by the precursor alone, or a window's upper end, is therefore no sign that it's stable. In the other limit, if its carbon can also become graphite with no barrier, which may be too easy, the precursor alone first goes on depositing at 425 °C in rev-vdW-DF2. Only bare C atoms and chains become graphite, so any other fragments can jam the face, and delay that by over 100 K.", "rev-vdW-DF2": 698.0, "r²SCAN+rVV10": 773.0, "optB88-vdW": 698.0, "RPBE": 698.0}, {"member": "Sc(acac)3", "note": "No temperature can be given in rev-vdW-DF2, r²SCAN+rVV10, optB88-vdW and RPBE. With shared crowding, 898 K. As the precursor lands, a ligand already lets go of much of its hold on the metal, so its binding includes that, and its first barriers aren't those of the whole molecule. Whether a search finds such a form is partly chance, and can make similar precursors' binding differ by over 2 eV. The precursor's carbon has no sink in the model's main runs, so any that stays shuts the face, and limits the growth by assumption. A lack of deposition by the precursor alone, or a window's upper end, is therefore no sign that it's stable. In the other limit, if its carbon can also become graphite with no barrier, which may be too easy, the precursor alone still stops up to 650 °C in rev-vdW-DF2. Other residues, or fragments that don't reach bare C, can still shut the face, so that is no sign of stability either."}, {"member": "ScBr3", "note": "None up to 923 K in rev-vdW-DF2, r²SCAN+rVV10, optB88-vdW and RPBE. In rev-vdW-DF2 ScBr3's dose is over 10,000 times its vapour pressure at 50 to 325 °C, so it would probably just condense there. The model doesn't let it, so any growth there may be false."}, {"member": "ScCl3", "note": "None up to 923 K in rev-vdW-DF2, r²SCAN+rVV10, optB88-vdW and RPBE. In rev-vdW-DF2 ScCl3's dose is over 10,000 times its vapour pressure at 50 to 350 °C, so it would probably just condense there. The model doesn't let it, so any growth there may be false."}, {"member": "ScCp2Cl", "note": "No temperature can be given in rev-vdW-DF2, r²SCAN+rVV10, optB88-vdW and RPBE. The precursor's carbon has no sink in the model's main runs, so any that stays shuts the face, and limits the growth by assumption. A lack of deposition by the precursor alone, or a window's upper end, is therefore no sign that it's stable. In the other limit, if its carbon can also become graphite with no barrier, which may be too easy, the precursor alone first goes on depositing at 400 °C in rev-vdW-DF2. Only bare C atoms and chains become graphite, so any other fragments can jam the face, and delay that by over 100 K."}, {"member": "ScCp3", "note": "No temperature can be given in rev-vdW-DF2, r²SCAN+rVV10, optB88-vdW and RPBE. As the precursor lands, a ligand already lets go of much of its hold on the metal, so its binding includes that, and its first barriers aren't those of the whole molecule. Whether a search finds such a form is partly chance, and can make similar precursors' binding differ by over 2 eV. The precursor's carbon has no sink in the model's main runs, so any that stays shuts the face, and limits the growth by assumption. A lack of deposition by the precursor alone, or a window's upper end, is therefore no sign that it's stable. In the other limit, if its carbon can also become graphite with no barrier, which may be too easy, the precursor alone first goes on depositing at 425 °C in rev-vdW-DF2. Only bare C atoms and chains become graphite, so any other fragments can jam the face, and delay that by over 100 K."}, {"member": "ScI3", "note": "None up to 923 K in rev-vdW-DF2, r²SCAN+rVV10, optB88-vdW and RPBE. In rev-vdW-DF2 ScI3's dose is over 10,000 times its vapour pressure at 50 to 325 °C, so it would probably just condense there. The model doesn't let it, so any growth there may be false."}]}, {"quantity": "the lowest temperature at which one dose of the precursor by itself leaves a C atom a nm² in broken ligands, in K", "methods_and_checks": ["Our own mean-field simulations of thermal ALD on one face of the film, every 25 °C from 50 to 650 °C, with rate constants from plane-wave DFT: rev-vdW-DF2's structures and vibrations, and each functional's single points. Doses are 10 Pa of the precursor for 2 s and 100 Pa of each co-reactant for 10 s. optB88-vdW is close kin to rev-vdW-DF2, and RPBE has no dispersion, which can give a molecule a false barrier to landing. The model has only the film's own surface and buries free carbon only where a quantity says so, so it can miss the decomposition that ends a real window. It assumes that by-products never return, so that an uphill cycle can run, that a dose of Si or B limits itself, and that just one layer of a compound film can react in a cycle, and mixes freely. It also assumes that H and a co-reactant's own species don't crowd the precursor's, though in DFT's layers they do. Many windows rest on that, so a note gives rev-vdW-DF2's value with shared crowding where it differs. Each cycle has its own list of steps, whose choice can change a carbon-bearing precursor's growth hundreds of times, and decide whether there is any. A full layer can jam, since a step's products need their whole size in it, which can give a false lack of growth. Growth can be very sensitive to those sizes: making one residue 7% smaller cut one cycle's a hundredfold, and giving fragments that differ only in H their own sizes, in place of one, moved some onsets by over 200 K, in several functionals alike. Growth counts as the film's where it's near its composition, the precursor doesn't go on depositing with its residues, and no one foreign solid stays favoured, with over one atom a nm² of its foreign elements on the face, through all the doses (in unlimited growth, the precursor's) of the last cycle, or of most of the last ones where they swing. One usually is after some dose, so a real film may be impure. Growth doesn't count as self-limited where a longer dose of the precursor, or of a co-reactant with Al or Zn, was found to raise the deposit steeply, to several layers. All four functionals put every checked deposition from a halide, a carbonyl or RuO4 too far uphill, by about half of its enthalpy's mean size, so a lack of growth, or etching, may be false even where they agree. This model missed our pass mark against published processes (70% of each outcome right, and temperatures within 50 K, better than guessing their median and 75% in order). So did an earlier version, whose cases guided its changes. It ran at its own doses, on flat faces, and is fitted to no case, but wasn't built blind to any. Growth counted, self-limited or not, at any temperature that the paper tried, unless one foreign solid stayed favoured. The figures are rev-vdW-DF2's. Its new cases are too few for a pass. Of 6 processes that grew the metal, it grew it in 3, but all of those are just old cases with one more dose. In 6 that grew an oxide or a nitride, it grew no metal, but nothing else either. For 7 precursors, its temperatures of decomposition were a mean 219 K from the published ones (42% of the absolute temperature; +162 K with its sign), or 120 K (23%; +40 K) if their carbon can become graphite, against 85 K for guessing their median. Many of the published ones are only upper bounds, and one is disputed. On the old cases, which are no test of the changes, it grew the metal in 19 of the 24 that did (RPBE in 4, and rev-vdW-DF2 in 2 if every adsorbate crowds every other), and wrongly in 3 of the 11 that didn't. It was off by 78 K (16%; +58 K) in 18 lowest reported temperatures of growth, against 47 K for guessing, and by 267 K (50%; +255 K) in 8 of decomposition, or 126 K (24%; +37 K) with graphite, against 86 K. Temperatures outside 50 to 650 °C count as those ends, and without graphite 9 of the 15 precursors didn't decompose below 650 °C. Most of the processes that grew the metal burn the ligands of Ru, Rh or Ir, and none confirms the model's growth from a chloride, or of a silicide or an aluminide. The model also missed our pass mark on published processes for Co, Cu, Ni, Pt, W and four nitrides, with no silicide or aluminide among them. They were listed beforehand, but the model was then changed after runs on closely related cycles, and a few weren't calculated. In rev-vdW-DF2 it grew the metal in 13 of 15 that did (7 if every adsorbate crowds every other, and 4 in RPBE), though two of those were only a Cu precursor's own decomposition. The count stayed at 13 until more of nitrogen's steps were added, which made it 14, but that came after these results had been seen, so the gain is no test. It grew the metal in just 2 of 12 more that had been set aside as poorer tests. It grew a conducting nitride in 2 of 10 that did, and only from 450 °C. Of 28 that gave an oxide, another nitride or nothing, it wrongly grew the conductor in 11 (4 with that crowding), and nothing in 14. With O₂ or O₃ as the only co-reactant, all 12 processes of Co, Cu, Ni and W really gave oxides, but it gave the metal in 7. It was off by a mean 122 K (23% of the absolute temperature; +89 K with its sign) in 11 lowest reported temperatures of growth, most of all on the nitrides, against 79 K for guessing their median. In 11 temperatures of decomposition, many only bounds and none on Cu or Ni, it was off by 264 K (51%; +264 K), or 135 K (26%; +84 K) with graphite, against 66 K. Those figures count as 650 °C the 2 that didn't grow below that, and the 7 that didn't decompose (1 with graphite)."], "members": [{"member": "Sc(Me-amd)3", "note": "None up to 923 K in RPBE. Perhaps lower in rev-vdW-DF2, r²SCAN+rVV10 and optB88-vdW. With shared crowding, 473 K. The precursor's carbon has no sink in the model's main runs, so any that stays shuts the face, and limits the growth by assumption. A lack of deposition by the precursor alone, or a window's upper end, is therefore no sign that it's stable. In the other limit, if its carbon can also become graphite with no barrier, which may be too easy, the precursor alone first goes on depositing at 475 °C in rev-vdW-DF2. Only bare C atoms and chains become graphite, so any other fragments can jam the face, and delay that by over 100 K.", "rev-vdW-DF2": 323.0, "r²SCAN+rVV10": 323.0, "optB88-vdW": 323.0}, {"member": "Sc(Me-amd)Cp2", "note": "None up to 923 K in RPBE. With shared crowding, 548 K. As the precursor lands, a ligand already lets go of much of its hold on the metal, so its binding includes that, and its first barriers aren't those of the whole molecule. Whether a search finds such a form is partly chance, and can make similar precursors' binding differ by over 2 eV. The precursor's carbon has no sink in the model's main runs, so any that stays shuts the face, and limits the growth by assumption. A lack of deposition by the precursor alone, or a window's upper end, is therefore no sign that it's stable. In the other limit, if its carbon can also become graphite with no barrier, which may be too easy, the precursor alone first goes on depositing at 450 °C in rev-vdW-DF2. Only bare C atoms and chains become graphite, so any other fragments can jam the face, and delay that by over 100 K.", "rev-vdW-DF2": 523.0, "r²SCAN+rVV10": 548.0, "optB88-vdW": 523.0}, {"member": "Sc(MeCp)3", "note": "None up to 923 K in RPBE. Perhaps lower in rev-vdW-DF2, r²SCAN+rVV10 and optB88-vdW. With shared crowding, 373 K. Any metal from the precursor by itself grows at this compound face's rates, though it would soon cover the face, so such growth may be false. As the precursor lands, a ligand already lets go of much of its hold on the metal, so its binding includes that, and its first barriers aren't those of the whole molecule. Whether a search finds such a form is partly chance, and can make similar precursors' binding differ by over 2 eV. The precursor's carbon has no sink in the model's main runs, so any that stays shuts the face, and limits the growth by assumption. A lack of deposition by the precursor alone, or a window's upper end, is therefore no sign that it's stable. In the other limit, if its carbon can also become graphite with no barrier, which may be too easy, the precursor alone first goes on depositing at 325 °C in rev-vdW-DF2. Only bare C atoms and chains become graphite, so any other fragments can jam the face, and delay that by over 100 K.", "rev-vdW-DF2": 323.0, "r²SCAN+rVV10": 323.0, "optB88-vdW": 323.0}, {"member": "Sc(N(CH3)2)3", "note": "Perhaps lower in rev-vdW-DF2, r²SCAN+rVV10, optB88-vdW and RPBE. Any metal from the precursor by itself grows at this compound face's rates, though it would soon cover the face, so such growth may be false. The precursor's carbon has no sink in the model's main runs, so any that stays shuts the face, and limits the growth by assumption. A lack of deposition by the precursor alone, or a window's upper end, is therefore no sign that it's stable. In the other limit, if its carbon can also become graphite with no barrier, which may be too easy, the precursor alone first goes on depositing at 425 °C in rev-vdW-DF2. Only bare C atoms and chains become graphite, so any other fragments can jam the face, and delay that by over 100 K.", "rev-vdW-DF2": 323.0, "r²SCAN+rVV10": 323.0, "optB88-vdW": 323.0, "RPBE": 323.0}, {"member": "Sc(acac)3", "note": "Perhaps lower in rev-vdW-DF2, r²SCAN+rVV10, optB88-vdW and RPBE. As the precursor lands, a ligand already lets go of much of its hold on the metal, so its binding includes that, and its first barriers aren't those of the whole molecule. Whether a search finds such a form is partly chance, and can make similar precursors' binding differ by over 2 eV. The precursor's carbon has no sink in the model's main runs, so any that stays shuts the face, and limits the growth by assumption. A lack of deposition by the precursor alone, or a window's upper end, is therefore no sign that it's stable. In the other limit, if its carbon can also become graphite with no barrier, which may be too easy, the precursor alone still stops up to 650 °C in rev-vdW-DF2. Other residues, or fragments that don't reach bare C, can still shut the face, so that is no sign of stability either.", "rev-vdW-DF2": 323.0, "r²SCAN+rVV10": 323.0, "optB88-vdW": 323.0, "RPBE": 323.0}, {"member": "ScCp2Cl", "note": "Perhaps lower in rev-vdW-DF2, r²SCAN+rVV10, optB88-vdW and RPBE. The precursor's carbon has no sink in the model's main runs, so any that stays shuts the face, and limits the growth by assumption. A lack of deposition by the precursor alone, or a window's upper end, is therefore no sign that it's stable. In the other limit, if its carbon can also become graphite with no barrier, which may be too easy, the precursor alone first goes on depositing at 400 °C in rev-vdW-DF2. Only bare C atoms and chains become graphite, so any other fragments can jam the face, and delay that by over 100 K.", "rev-vdW-DF2": 323.0, "r²SCAN+rVV10": 323.0, "optB88-vdW": 323.0, "RPBE": 323.0}, {"member": "ScCp3", "note": "Perhaps lower in rev-vdW-DF2, r²SCAN+rVV10, optB88-vdW and RPBE. As the precursor lands, a ligand already lets go of much of its hold on the metal, so its binding includes that, and its first barriers aren't those of the whole molecule. Whether a search finds such a form is partly chance, and can make similar precursors' binding differ by over 2 eV. The precursor's carbon has no sink in the model's main runs, so any that stays shuts the face, and limits the growth by assumption. A lack of deposition by the precursor alone, or a window's upper end, is therefore no sign that it's stable. In the other limit, if its carbon can also become graphite with no barrier, which may be too easy, the precursor alone first goes on depositing at 425 °C in rev-vdW-DF2. Only bare C atoms and chains become graphite, so any other fragments can jam the face, and delay that by over 100 K.", "rev-vdW-DF2": 323.0, "r²SCAN+rVV10": 323.0, "optB88-vdW": 323.0, "RPBE": 323.0}]}, {"quantity": "the lowest temperature at which the precursor by itself goes on depositing if its carbon can also become graphite with no barrier, in K", "methods_and_checks": ["Our own mean-field simulations of thermal ALD on one face of the film, every 25 °C from 50 to 650 °C, with rate constants from plane-wave DFT: rev-vdW-DF2's structures and vibrations, and each functional's single points. Doses are 10 Pa of the precursor for 2 s and 100 Pa of each co-reactant for 10 s. optB88-vdW is close kin to rev-vdW-DF2, and RPBE has no dispersion, which can give a molecule a false barrier to landing. The model has only the film's own surface and buries free carbon only where a quantity says so, so it can miss the decomposition that ends a real window. It assumes that by-products never return, so that an uphill cycle can run, that a dose of Si or B limits itself, and that just one layer of a compound film can react in a cycle, and mixes freely. It also assumes that H and a co-reactant's own species don't crowd the precursor's, though in DFT's layers they do. Many windows rest on that, so a note gives rev-vdW-DF2's value with shared crowding where it differs. Each cycle has its own list of steps, whose choice can change a carbon-bearing precursor's growth hundreds of times, and decide whether there is any. A full layer can jam, since a step's products need their whole size in it, which can give a false lack of growth. Growth can be very sensitive to those sizes: making one residue 7% smaller cut one cycle's a hundredfold, and giving fragments that differ only in H their own sizes, in place of one, moved some onsets by over 200 K, in several functionals alike. Growth counts as the film's where it's near its composition, the precursor doesn't go on depositing with its residues, and no one foreign solid stays favoured, with over one atom a nm² of its foreign elements on the face, through all the doses (in unlimited growth, the precursor's) of the last cycle, or of most of the last ones where they swing. One usually is after some dose, so a real film may be impure. Growth doesn't count as self-limited where a longer dose of the precursor, or of a co-reactant with Al or Zn, was found to raise the deposit steeply, to several layers. All four functionals put every checked deposition from a halide, a carbonyl or RuO4 too far uphill, by about half of its enthalpy's mean size, so a lack of growth, or etching, may be false even where they agree. This model missed our pass mark against published processes (70% of each outcome right, and temperatures within 50 K, better than guessing their median and 75% in order). So did an earlier version, whose cases guided its changes. It ran at its own doses, on flat faces, and is fitted to no case, but wasn't built blind to any. Growth counted, self-limited or not, at any temperature that the paper tried, unless one foreign solid stayed favoured. The figures are rev-vdW-DF2's. Its new cases are too few for a pass. Of 6 processes that grew the metal, it grew it in 3, but all of those are just old cases with one more dose. In 6 that grew an oxide or a nitride, it grew no metal, but nothing else either. For 7 precursors, its temperatures of decomposition were a mean 219 K from the published ones (42% of the absolute temperature; +162 K with its sign), or 120 K (23%; +40 K) if their carbon can become graphite, against 85 K for guessing their median. Many of the published ones are only upper bounds, and one is disputed. On the old cases, which are no test of the changes, it grew the metal in 19 of the 24 that did (RPBE in 4, and rev-vdW-DF2 in 2 if every adsorbate crowds every other), and wrongly in 3 of the 11 that didn't. It was off by 78 K (16%; +58 K) in 18 lowest reported temperatures of growth, against 47 K for guessing, and by 267 K (50%; +255 K) in 8 of decomposition, or 126 K (24%; +37 K) with graphite, against 86 K. Temperatures outside 50 to 650 °C count as those ends, and without graphite 9 of the 15 precursors didn't decompose below 650 °C. Most of the processes that grew the metal burn the ligands of Ru, Rh or Ir, and none confirms the model's growth from a chloride, or of a silicide or an aluminide. The model also missed our pass mark on published processes for Co, Cu, Ni, Pt, W and four nitrides, with no silicide or aluminide among them. They were listed beforehand, but the model was then changed after runs on closely related cycles, and a few weren't calculated. In rev-vdW-DF2 it grew the metal in 13 of 15 that did (7 if every adsorbate crowds every other, and 4 in RPBE), though two of those were only a Cu precursor's own decomposition. The count stayed at 13 until more of nitrogen's steps were added, which made it 14, but that came after these results had been seen, so the gain is no test. It grew the metal in just 2 of 12 more that had been set aside as poorer tests. It grew a conducting nitride in 2 of 10 that did, and only from 450 °C. Of 28 that gave an oxide, another nitride or nothing, it wrongly grew the conductor in 11 (4 with that crowding), and nothing in 14. With O₂ or O₃ as the only co-reactant, all 12 processes of Co, Cu, Ni and W really gave oxides, but it gave the metal in 7. It was off by a mean 122 K (23% of the absolute temperature; +89 K with its sign) in 11 lowest reported temperatures of growth, most of all on the nitrides, against 79 K for guessing their median. In 11 temperatures of decomposition, many only bounds and none on Cu or Ni, it was off by 264 K (51%; +264 K), or 135 K (26%; +84 K) with graphite, against 66 K. Those figures count as 650 °C the 2 that didn't grow below that, and the 7 that didn't decompose (1 with graphite)."], "members": [{"member": "Sc(Me-amd)3", "note": "No temperature can be given in RPBE. With shared crowding, 773 K. The precursor's carbon has no sink in the model's main runs, so any that stays shuts the face, and limits the growth by assumption. A lack of deposition by the precursor alone, or a window's upper end, is therefore no sign that it's stable. In the other limit, if its carbon can also become graphite with no barrier, which may be too easy, the precursor alone first goes on depositing at 475 °C in rev-vdW-DF2. Only bare C atoms and chains become graphite, so any other fragments can jam the face, and delay that by over 100 K.", "rev-vdW-DF2": 748.0, "r²SCAN+rVV10": 823.0, "optB88-vdW": 773.0}, {"member": "Sc(Me-amd)Cp2", "note": "No temperature can be given in RPBE. As the precursor lands, a ligand already lets go of much of its hold on the metal, so its binding includes that, and its first barriers aren't those of the whole molecule. Whether a search finds such a form is partly chance, and can make similar precursors' binding differ by over 2 eV. The precursor's carbon has no sink in the model's main runs, so any that stays shuts the face, and limits the growth by assumption. A lack of deposition by the precursor alone, or a window's upper end, is therefore no sign that it's stable. In the other limit, if its carbon can also become graphite with no barrier, which may be too easy, the precursor alone first goes on depositing at 450 °C in rev-vdW-DF2. Only bare C atoms and chains become graphite, so any other fragments can jam the face, and delay that by over 100 K.", "rev-vdW-DF2": 723.0, "r²SCAN+rVV10": 798.0, "optB88-vdW": 773.0}, {"member": "Sc(MeCp)3", "note": "No temperature can be given in RPBE. With shared crowding, 623 K. Any metal from the precursor by itself grows at this compound face's rates, though it would soon cover the face, so such growth may be false. As the precursor lands, a ligand already lets go of much of its hold on the metal, so its binding includes that, and its first barriers aren't those of the whole molecule. Whether a search finds such a form is partly chance, and can make similar precursors' binding differ by over 2 eV. The precursor's carbon has no sink in the model's main runs, so any that stays shuts the face, and limits the growth by assumption. A lack of deposition by the precursor alone, or a window's upper end, is therefore no sign that it's stable. In the other limit, if its carbon can also become graphite with no barrier, which may be too easy, the precursor alone first goes on depositing at 325 °C in rev-vdW-DF2. Only bare C atoms and chains become graphite, so any other fragments can jam the face, and delay that by over 100 K.", "rev-vdW-DF2": 598.0, "r²SCAN+rVV10": 623.0, "optB88-vdW": 573.0}, {"member": "Sc(N(CH3)2)3", "note": "With shared crowding, 673 K. Any metal from the precursor by itself grows at this compound face's rates, though it would soon cover the face, so such growth may be false. The precursor's carbon has no sink in the model's main runs, so any that stays shuts the face, and limits the growth by assumption. A lack of deposition by the precursor alone, or a window's upper end, is therefore no sign that it's stable. In the other limit, if its carbon can also become graphite with no barrier, which may be too easy, the precursor alone first goes on depositing at 425 °C in rev-vdW-DF2. Only bare C atoms and chains become graphite, so any other fragments can jam the face, and delay that by over 100 K.", "rev-vdW-DF2": 698.0, "r²SCAN+rVV10": 748.0, "optB88-vdW": 673.0, "RPBE": 698.0}, {"member": "Sc(acac)3", "note": "No temperature can be given in rev-vdW-DF2, r²SCAN+rVV10 and optB88-vdW. As the precursor lands, a ligand already lets go of much of its hold on the metal, so its binding includes that, and its first barriers aren't those of the whole molecule. Whether a search finds such a form is partly chance, and can make similar precursors' binding differ by over 2 eV. The precursor's carbon has no sink in the model's main runs, so any that stays shuts the face, and limits the growth by assumption. A lack of deposition by the precursor alone, or a window's upper end, is therefore no sign that it's stable. In the other limit, if its carbon can also become graphite with no barrier, which may be too easy, the precursor alone still stops up to 650 °C in rev-vdW-DF2. Other residues, or fragments that don't reach bare C, can still shut the face, so that is no sign of stability either.", "RPBE": 898.0}, {"member": "ScCp2Cl", "note": "With shared crowding, 748 K. The precursor's carbon has no sink in the model's main runs, so any that stays shuts the face, and limits the growth by assumption. A lack of deposition by the precursor alone, or a window's upper end, is therefore no sign that it's stable. In the other limit, if its carbon can also become graphite with no barrier, which may be too easy, the precursor alone first goes on depositing at 400 °C in rev-vdW-DF2. Only bare C atoms and chains become graphite, so any other fragments can jam the face, and delay that by over 100 K.", "rev-vdW-DF2": 673.0, "r²SCAN+rVV10": 748.0, "optB88-vdW": 698.0, "RPBE": 773.0}, {"member": "ScCp3", "note": "As the precursor lands, a ligand already lets go of much of its hold on the metal, so its binding includes that, and its first barriers aren't those of the whole molecule. Whether a search finds such a form is partly chance, and can make similar precursors' binding differ by over 2 eV. The precursor's carbon has no sink in the model's main runs, so any that stays shuts the face, and limits the growth by assumption. A lack of deposition by the precursor alone, or a window's upper end, is therefore no sign that it's stable. In the other limit, if its carbon can also become graphite with no barrier, which may be too easy, the precursor alone first goes on depositing at 425 °C in rev-vdW-DF2. Only bare C atoms and chains become graphite, so any other fragments can jam the face, and delay that by over 100 K.", "rev-vdW-DF2": 698.0, "r²SCAN+rVV10": 748.0, "optB88-vdW": 673.0, "RPBE": 698.0}]}, {"quantity": "the width of the film's window of self-limited growth up to 400 °C, in K (25 for each temperature in it)", "methods_and_checks": ["Our own mean-field simulations of thermal ALD on one face of the film, every 25 °C from 50 to 650 °C, with rate constants from plane-wave DFT: rev-vdW-DF2's structures and vibrations, and each functional's single points. Doses are 10 Pa of the precursor for 2 s and 100 Pa of each co-reactant for 10 s. optB88-vdW is close kin to rev-vdW-DF2, and RPBE has no dispersion, which can give a molecule a false barrier to landing. The model has only the film's own surface and buries free carbon only where a quantity says so, so it can miss the decomposition that ends a real window. It assumes that by-products never return, so that an uphill cycle can run, that a dose of Si or B limits itself, and that just one layer of a compound film can react in a cycle, and mixes freely. It also assumes that H and a co-reactant's own species don't crowd the precursor's, though in DFT's layers they do. Many windows rest on that, so a note gives rev-vdW-DF2's value with shared crowding where it differs. Each cycle has its own list of steps, whose choice can change a carbon-bearing precursor's growth hundreds of times, and decide whether there is any. A full layer can jam, since a step's products need their whole size in it, which can give a false lack of growth. Growth can be very sensitive to those sizes: making one residue 7% smaller cut one cycle's a hundredfold, and giving fragments that differ only in H their own sizes, in place of one, moved some onsets by over 200 K, in several functionals alike. Growth counts as the film's where it's near its composition, the precursor doesn't go on depositing with its residues, and no one foreign solid stays favoured, with over one atom a nm² of its foreign elements on the face, through all the doses (in unlimited growth, the precursor's) of the last cycle, or of most of the last ones where they swing. One usually is after some dose, so a real film may be impure. Growth doesn't count as self-limited where a longer dose of the precursor, or of a co-reactant with Al or Zn, was found to raise the deposit steeply, to several layers. All four functionals put every checked deposition from a halide, a carbonyl or RuO4 too far uphill, by about half of its enthalpy's mean size, so a lack of growth, or etching, may be false even where they agree. This model missed our pass mark against published processes (70% of each outcome right, and temperatures within 50 K, better than guessing their median and 75% in order). So did an earlier version, whose cases guided its changes. It ran at its own doses, on flat faces, and is fitted to no case, but wasn't built blind to any. Growth counted, self-limited or not, at any temperature that the paper tried, unless one foreign solid stayed favoured. The figures are rev-vdW-DF2's. Its new cases are too few for a pass. Of 6 processes that grew the metal, it grew it in 3, but all of those are just old cases with one more dose. In 6 that grew an oxide or a nitride, it grew no metal, but nothing else either. For 7 precursors, its temperatures of decomposition were a mean 219 K from the published ones (42% of the absolute temperature; +162 K with its sign), or 120 K (23%; +40 K) if their carbon can become graphite, against 85 K for guessing their median. Many of the published ones are only upper bounds, and one is disputed. On the old cases, which are no test of the changes, it grew the metal in 19 of the 24 that did (RPBE in 4, and rev-vdW-DF2 in 2 if every adsorbate crowds every other), and wrongly in 3 of the 11 that didn't. It was off by 78 K (16%; +58 K) in 18 lowest reported temperatures of growth, against 47 K for guessing, and by 267 K (50%; +255 K) in 8 of decomposition, or 126 K (24%; +37 K) with graphite, against 86 K. Temperatures outside 50 to 650 °C count as those ends, and without graphite 9 of the 15 precursors didn't decompose below 650 °C. Most of the processes that grew the metal burn the ligands of Ru, Rh or Ir, and none confirms the model's growth from a chloride, or of a silicide or an aluminide. The model also missed our pass mark on published processes for Co, Cu, Ni, Pt, W and four nitrides, with no silicide or aluminide among them. They were listed beforehand, but the model was then changed after runs on closely related cycles, and a few weren't calculated. In rev-vdW-DF2 it grew the metal in 13 of 15 that did (7 if every adsorbate crowds every other, and 4 in RPBE), though two of those were only a Cu precursor's own decomposition. The count stayed at 13 until more of nitrogen's steps were added, which made it 14, but that came after these results had been seen, so the gain is no test. It grew the metal in just 2 of 12 more that had been set aside as poorer tests. It grew a conducting nitride in 2 of 10 that did, and only from 450 °C. Of 28 that gave an oxide, another nitride or nothing, it wrongly grew the conductor in 11 (4 with that crowding), and nothing in 14. With O₂ or O₃ as the only co-reactant, all 12 processes of Co, Cu, Ni and W really gave oxides, but it gave the metal in 7. It was off by a mean 122 K (23% of the absolute temperature; +89 K with its sign) in 11 lowest reported temperatures of growth, most of all on the nitrides, against 79 K for guessing their median. In 11 temperatures of decomposition, many only bounds and none on Cu or Ni, it was off by 264 K (51%; +264 K), or 135 K (26%; +84 K) with graphite, against 66 K. Those figures count as 650 °C the 2 that didn't grow below that, and the 7 that didn't decompose (1 with graphite)."], "members": [{"member": "Sc(Me-amd)3", "note": "The precursor's carbon has no sink in the model's main runs, so any that stays shuts the face, and limits the growth by assumption. A lack of deposition by the precursor alone, or a window's upper end, is therefore no sign that it's stable. In the other limit, if its carbon can also become graphite with no barrier, which may be too easy, the precursor alone first goes on depositing at 475 °C in rev-vdW-DF2. Only bare C atoms and chains become graphite, so any other fragments can jam the face, and delay that by over 100 K.", "rev-vdW-DF2": 0.0, "r²SCAN+rVV10": 0.0, "optB88-vdW": 0.0, "RPBE": 0.0}, {"member": "Sc(Me-amd)Cp2", "note": "As the precursor lands, a ligand already lets go of much of its hold on the metal, so its binding includes that, and its first barriers aren't those of the whole molecule. Whether a search finds such a form is partly chance, and can make similar precursors' binding differ by over 2 eV. The precursor's carbon has no sink in the model's main runs, so any that stays shuts the face, and limits the growth by assumption. A lack of deposition by the precursor alone, or a window's upper end, is therefore no sign that it's stable. In the other limit, if its carbon can also become graphite with no barrier, which may be too easy, the precursor alone first goes on depositing at 450 °C in rev-vdW-DF2. Only bare C atoms and chains become graphite, so any other fragments can jam the face, and delay that by over 100 K.", "rev-vdW-DF2": 0.0, "r²SCAN+rVV10": 0.0, "optB88-vdW": 0.0, "RPBE": 0.0}, {"member": "Sc(MeCp)3", "note": "Any metal from the precursor by itself grows at this compound face's rates, though it would soon cover the face, so such growth may be false. As the precursor lands, a ligand already lets go of much of its hold on the metal, so its binding includes that, and its first barriers aren't those of the whole molecule. Whether a search finds such a form is partly chance, and can make similar precursors' binding differ by over 2 eV. The precursor's carbon has no sink in the model's main runs, so any that stays shuts the face, and limits the growth by assumption. A lack of deposition by the precursor alone, or a window's upper end, is therefore no sign that it's stable. In the other limit, if its carbon can also become graphite with no barrier, which may be too easy, the precursor alone first goes on depositing at 325 °C in rev-vdW-DF2. Only bare C atoms and chains become graphite, so any other fragments can jam the face, and delay that by over 100 K.", "rev-vdW-DF2": 0.0, "r²SCAN+rVV10": 0.0, "optB88-vdW": 0.0, "RPBE": 0.0}, {"member": "Sc(N(CH3)2)3", "note": "Any metal from the precursor by itself grows at this compound face's rates, though it would soon cover the face, so such growth may be false. The precursor's carbon has no sink in the model's main runs, so any that stays shuts the face, and limits the growth by assumption. A lack of deposition by the precursor alone, or a window's upper end, is therefore no sign that it's stable. In the other limit, if its carbon can also become graphite with no barrier, which may be too easy, the precursor alone first goes on depositing at 425 °C in rev-vdW-DF2. Only bare C atoms and chains become graphite, so any other fragments can jam the face, and delay that by over 100 K.", "rev-vdW-DF2": 0.0, "r²SCAN+rVV10": 0.0, "optB88-vdW": 0.0, "RPBE": 0.0}, {"member": "Sc(acac)3", "note": "As the precursor lands, a ligand already lets go of much of its hold on the metal, so its binding includes that, and its first barriers aren't those of the whole molecule. Whether a search finds such a form is partly chance, and can make similar precursors' binding differ by over 2 eV. The precursor's carbon has no sink in the model's main runs, so any that stays shuts the face, and limits the growth by assumption. A lack of deposition by the precursor alone, or a window's upper end, is therefore no sign that it's stable. In the other limit, if its carbon can also become graphite with no barrier, which may be too easy, the precursor alone still stops up to 650 °C in rev-vdW-DF2. Other residues, or fragments that don't reach bare C, can still shut the face, so that is no sign of stability either.", "rev-vdW-DF2": 0.0, "r²SCAN+rVV10": 0.0, "optB88-vdW": 0.0, "RPBE": 0.0}, {"member": "ScBr3", "note": "In rev-vdW-DF2 ScBr3's dose is over 10,000 times its vapour pressure at 50 to 325 °C, so it would probably just condense there. The model doesn't let it, so any growth there may be false.", "rev-vdW-DF2": 0.0, "r²SCAN+rVV10": 0.0, "optB88-vdW": 0.0, "RPBE": 0.0}, {"member": "ScCl3", "note": "In rev-vdW-DF2 ScCl3's dose is over 10,000 times its vapour pressure at 50 to 350 °C, so it would probably just condense there. The model doesn't let it, so any growth there may be false.", "rev-vdW-DF2": 0.0, "r²SCAN+rVV10": 0.0, "optB88-vdW": 0.0, "RPBE": 0.0}, {"member": "ScCp2Cl", "note": "The precursor's carbon has no sink in the model's main runs, so any that stays shuts the face, and limits the growth by assumption. A lack of deposition by the precursor alone, or a window's upper end, is therefore no sign that it's stable. In the other limit, if its carbon can also become graphite with no barrier, which may be too easy, the precursor alone first goes on depositing at 400 °C in rev-vdW-DF2. Only bare C atoms and chains become graphite, so any other fragments can jam the face, and delay that by over 100 K.", "rev-vdW-DF2": 0.0, "r²SCAN+rVV10": 0.0, "optB88-vdW": 0.0, "RPBE": 0.0}, {"member": "ScCp3", "note": "As the precursor lands, a ligand already lets go of much of its hold on the metal, so its binding includes that, and its first barriers aren't those of the whole molecule. Whether a search finds such a form is partly chance, and can make similar precursors' binding differ by over 2 eV. The precursor's carbon has no sink in the model's main runs, so any that stays shuts the face, and limits the growth by assumption. A lack of deposition by the precursor alone, or a window's upper end, is therefore no sign that it's stable. In the other limit, if its carbon can also become graphite with no barrier, which may be too easy, the precursor alone first goes on depositing at 425 °C in rev-vdW-DF2. Only bare C atoms and chains become graphite, so any other fragments can jam the face, and delay that by over 100 K.", "rev-vdW-DF2": 0.0, "r²SCAN+rVV10": 0.0, "optB88-vdW": 0.0, "RPBE": 0.0}, {"member": "ScI3", "note": "In rev-vdW-DF2 ScI3's dose is over 10,000 times its vapour pressure at 50 to 325 °C, so it would probably just condense there. The model doesn't let it, so any growth there may be false.", "rev-vdW-DF2": 0.0, "r²SCAN+rVV10": 0.0, "optB88-vdW": 0.0, "RPBE": 0.0}]}]}